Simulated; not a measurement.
{"material": "Os(0001) on PbO(001) (litharge structure)", "family": "metal films on oxides and halides", "design": {"metal": "Os(0001)", "substrate": "PbO(001)"}, "interface": "Os(0001) on PbO(001) (litharge structure)", "metal_structure": "hcp", "model": "A clean film on a clean face, at 0 K. It is strained to a common cell with at least six of its atoms to a layer, and never to a smaller one or a multiple of that, even where the two lattices match, so it usually meets the face at many different sites. The work of adhesion is the work to part them, or twice the metal's surface energy if that is less. The contact angle follows from it by the Young–Dupré equation.", "method": "r²SCAN+rVV10 with PAW at 450 eV, in the DFT code. The learned potential PET-MAD searched for the face's reconstruction and the film's placing, and DFT relaxed the lowest that it found, with the ceramic's lower half held and the film's outer layers rigid. There is no dipole correction. Each material's crystal and surface energy, and an insulator's band edges, were calculated once beforehand, and aren't among this design's timed runs.", "check_against_measurements": {"summary": "The work of adhesion was compared with published wetting, mostly read at second hand (Harding 1970, Ogino 1973, Li 1992, Gladkikh 2015, and others). Nearly all is of liquid drops, whose works were divided by 0.78, the median ratio of the liquids' measured tensions to the calculated surface energies. On 46 pairs, changes were 0.73 J/m² off, against 0.84 for predicting none, but changes of substrate alone were no better than predicting none, and Fe, Co and Ni on silica came out about 1 J/m² too low. So the least change is supported only for a change of metal. A single contact angle, fitted to all pairs, does better, at 0.60. Pairs that reacted in the laboratory were left out, though some are allowed here, such as Ti on MgO. The angle was not scored, and the height and the barrier are unchecked. Three pairs that were found later, on Y₂O₃ and BaTiO₃, were missed by 0.4 to 0.6 J/m², and leave those figures nearly as they are. Only 16 of the listed crystals were compared, so the rest are unchecked, as are films of Sb, Bi and compounds.", "properties": {"work of adhesion": {"bar": "missed, with an error in a change of 0.73 J/m² where at most 0.45 was allowed, and 73% of signs right where 80% were needed", "least_change_taken_as_resolved": "0.8 J/m²"}}, "failed": {"a work of adhesion's change between two substrates": "an error in a change of 0.68 J/m², against a bar of 0.45 and 0.60 for predicting no change"}}, "warnings": ["A barrier below about 1 eV may be no barrier at all, since r²SCAN's Fermi level stops near its own conduction edge, which lies up to 0.8 eV below HSE06's.", "There is no spin–orbit coupling, which weakens the bonds of metallic bismuth, and lowers the conduction edge of a compound of lead or bismuth."], "work_of_adhesion_J_per_m2": 1.11, "work_to_part_J_per_m2": 1.11, "work_to_part_before_sides_relax_J_per_m2": 1.16, "work_to_part_by_PET_MAD_J_per_m2": 0.66, "given_back_as_sides_relax_J_per_m2": {"film": 0.01, "ceramic": 0.03}, "contact_angle_degrees": 134, "metal_surface_energy_J_per_m2": 3.64, "ceramic_surface_energy_mean_of_both_faces_J_per_m2": 0.19, "first_layer_above_highest_ceramic_atom_angstrom": 2.57, "first_layer_to_nearest_ceramic_atom": {"Os–Pb": {"least_angstrom": 2.74, "mean_angstrom": 3.1, "film_atoms": 12, "film_atoms_near_the_least": 6, "near_means_within_angstrom": 0.35}, "Os–O": {"least_angstrom": 3.76, "mean_angstrom": 3.98, "film_atoms": 12, "film_atoms_near_the_least": 9, "near_means_within_angstrom": 0.35}}, "in_the_top_angstrom_of_a_cell_of_the_bare_face": "1 Pb", "area_angstrom2": 79.2, "film_principal_strains": [0.0305, -0.0084], "angle_as_laid_between_film_shortest_in_plane_bond_and_face_shortest_repeat_degrees": 14.0, "k_mesh": [5, 2, 1], "electron_barrier_with_HSE06_edges_eV": 0.68, "ceramic_HSE06_gap_on_its_mesh_eV": 1.89, "barrier_range_over_the_middle_atoms_eV": 0.21, "barrier_definition": "The bulk's HSE06 conduction edge, lined up on the electrostatic potential at the slab's middle atoms, less the slab's r²SCAN+rVV10 Fermi level. The range is the span of those atoms' line-ups. That span is between single sites of a thin, relaxed slab, and isn't the mean's error. In 173 test designs the innermost atoms alone moved the mean by at most about 0.25 eV.", "bulk_HSE06_and_r2SCAN_edges_seconds_on_16_CPUs": 52, "crystals": ["PbO is indexed in P4/nmm, with a = 3.979 Å, c = 5.008 Å, as DFT relaxed it. It started from the Crystallography Open Database's entry 9012701, which PET-MAD relaxed first."], "structure_relaxed_by_PET_MAD": {"cell_angstrom": [[3.979, 3.979, 0.0], [-11.937, 7.958, 0.0], [0.0, 0.0, 27.868]], "elements": ["Pb", "Pb", "Pb", "Pb", "Pb", "O", "O", "O", "O", "O", "O", "O", "O", "O", "O", "Pb", "Pb", "Pb", "Pb", "Pb", "Pb", "Pb", "Pb", "Pb", "Pb", "O", "O", "O", "O", "O", "O", "O", "O", "O", "O", "Pb", "Pb", "Pb", "Pb", "Pb", "Os", "Os", "Os", "Os", "Os", "Os", "Os", "Os", "Os", "Os", "Os", "Os", "Os", "Os", "Os", "Os", "Os", "Os", "Os", "Os", "Os", "Os", "Os", "Os", "Os", "Os", "Os", "Os", "Os", "Os", "Os", "Os", "Os", "Os", "Os", "Os", "Os", "Os", "Os", "Os", "Os", "Os", "Os", "Os", "Os", "Os", "Os", "Os"], "positions_angstrom": [[-7.959, 9.948, 5.5], [-3.98, 5.969, 5.5], [-7.959, 5.969, 5.5], [-0.001, 1.99, 5.5], [-0.001, 5.969, 5.5], [-7.96, 7.96, 6.695], [-3.981, 3.981, 6.695], [-3.981, 7.96, 6.695], [-0.002, 0.002, 6.695], [-0.002, 3.981, 6.695], [-5.97, 9.948, 6.697], [-1.992, 5.97, 6.697], [-5.97, 5.97, 6.697], [1.987, 1.991, 6.697], [-1.992, 1.991, 6.697], [-5.968, 7.958, 7.889], [-1.99, 3.979, 7.889], [-5.968, 3.979, 7.889], [-9.947, 7.958, 7.889], [1.989, 3.979, 7.889], [-7.917, 9.978, 10.844], [-3.918, 6.001, 10.914], [-7.963, 5.941, 10.864], [-0.018, 1.973, 10.867], [0.05, 6.024, 10.917], [-7.944, 7.967, 11.962], [-3.882, 4.049, 12.134], [-3.997, 7.955, 12.141], [4.005, 3.982, 12.111], [0.011, 3.978, 12.001], [-5.953, 9.966, 12.106], [-1.911, 6.056, 12.121], [-5.965, 5.965, 12.009], [2.004, 1.991, 11.963], [-1.978, 1.966, 12.154], [-6.007, 7.952, 13.239], [-1.908, 4.008, 13.292], [-1.958, 8.023, 13.289], [-9.898, 7.996, 13.221], [1.993, 3.928, 13.242], [-5.451, 12.421, 15.921], [-2.772, 11.782, 15.927], [-7.423, 10.45, 15.949], [-4.761, 9.782, 15.952], [-2.122, 9.12, 15.943], [0.52, 8.461, 15.964], [3.174, 7.78, 15.941], [-0.125, 11.09, 15.961], [-1.437, 6.47, 15.962], [1.19, 5.821, 15.962], [-8.096, 13.104, 15.954], [-6.085, 15.103, 15.926], [-6.966, 11.98, 18.03], [-4.308, 11.32, 18.021], [-4.978, 13.962, 18.02], [-6.304, 9.328, 18.029], [-3.652, 8.665, 18.034], [-1.0, 8.001, 18.035], [1.656, 7.338, 18.035], [-1.664, 10.653, 18.027], [0.994, 9.991, 18.04], [-0.332, 5.34, 18.035], [-9.618, 12.642, 18.032], [-7.62, 14.632, 18.025], [-5.423, 12.426, 20.213], [-2.771, 11.763, 20.213], [-7.413, 10.437, 20.213], [-4.76, 9.774, 20.213], [-2.108, 9.111, 20.213], [0.545, 8.448, 20.213], [3.198, 7.784, 20.213], [-0.118, 11.1, 20.213], [-1.444, 6.458, 20.213], [1.208, 5.795, 20.213], [-8.076, 13.09, 20.213], [-6.086, 15.079, 20.213], [-6.971, 11.984, 22.368], [-4.318, 11.321, 22.368], [-4.981, 13.974, 22.368], [-6.308, 9.332, 22.368], [-3.655, 8.669, 22.368], [-1.002, 8.006, 22.368], [1.65, 7.342, 22.368], [-1.666, 10.658, 22.368], [0.987, 9.995, 22.368], [-0.339, 5.353, 22.368], [-9.623, 12.648, 22.368], [-7.634, 14.637, 22.368]]}, "structure_relaxed_by_DFT": {"cell_angstrom": [[3.979, 3.979, 0.0], [-11.937, 7.958, 0.0], [0.0, 0.0, 27.868]], "elements": ["Pb", "Pb", "Pb", "Pb", "Pb", "O", "O", "O", "O", "O", "O", "O", "O", "O", "O", "Pb", "Pb", "Pb", "Pb", "Pb", "Pb", "Pb", "Pb", "Pb", "Pb", "O", "O", "O", "O", "O", "O", "O", "O", "O", "O", "Pb", "Pb", "Pb", "Pb", "Pb", "Os", "Os", "Os", "Os", "Os", "Os", "Os", "Os", "Os", "Os", "Os", "Os", "Os", "Os", "Os", "Os", "Os", "Os", "Os", "Os", "Os", "Os", "Os", "Os", "Os", "Os", "Os", "Os", "Os", "Os", "Os", "Os", "Os", "Os", "Os", "Os", "Os", "Os", "Os", "Os", "Os", "Os", "Os", "Os", "Os", "Os", "Os", "Os"], "positions_angstrom": [[-7.959, 9.948, 5.5], [-3.98, 5.969, 5.5], [-7.959, 5.969, 5.5], [-0.001, 1.99, 5.5], [-0.001, 5.969, 5.5], [-7.96, 7.96, 6.695], [-3.981, 3.981, 6.695], [-3.981, 7.96, 6.695], [-0.002, 0.002, 6.695], [-0.002, 3.981, 6.695], [-5.97, 9.948, 6.697], [-1.992, 5.97, 6.697], [-5.97, 5.97, 6.697], [1.987, 1.991, 6.697], [-1.992, 1.991, 6.697], [-5.968, 7.958, 7.889], [-1.99, 3.979, 7.889], [-5.968, 3.979, 7.889], [-9.947, 7.958, 7.889], [1.989, 3.979, 7.889], [-7.902, 10.006, 10.658], [-3.886, 6.023, 10.783], [-7.982, 5.921, 10.687], [-0.054, 1.964, 10.704], [0.058, 6.054, 10.795], [-7.929, 7.972, 11.729], [-3.77, 4.106, 12.02], [-4.055, 7.948, 12.014], [4.016, 3.99, 11.97], [-0.06, 3.97, 11.821], [-5.953, 9.985, 11.96], [-1.862, 6.176, 12.028], [-5.971, 5.913, 11.796], [2.003, 2.013, 11.734], [-2.005, 1.909, 12.038], [-6.042, 7.946, 13.067], [-1.882, 4.015, 13.172], [-1.964, 8.074, 13.158], [-9.88, 8.016, 13.037], [1.981, 3.896, 13.078], [-5.466, 12.391, 15.71], [-2.777, 11.757, 15.715], [-7.436, 10.423, 15.743], [-4.783, 9.744, 15.744], [-2.135, 9.083, 15.731], [0.501, 8.439, 15.756], [3.156, 7.755, 15.736], [-0.122, 11.063, 15.752], [-1.466, 6.426, 15.754], [1.165, 5.804, 15.761], [-8.118, 13.075, 15.747], [-6.1, 15.086, 15.718], [-7.0, 11.955, 17.811], [-4.336, 11.285, 17.8], [-4.988, 13.946, 17.803], [-6.323, 9.321, 17.814], [-3.687, 8.643, 17.825], [-1.02, 7.97, 17.81], [1.632, 7.315, 17.814], [-1.677, 10.632, 17.807], [0.972, 9.975, 17.837], [-0.356, 5.325, 17.829], [-9.633, 12.627, 17.819], [-7.651, 14.601, 17.81], [-5.45, 12.409, 19.95], [-2.797, 11.746, 19.95], [-7.439, 10.419, 19.95], [-4.787, 9.756, 19.95], [-2.134, 9.093, 19.95], [0.518, 8.43, 19.95], [3.171, 7.767, 19.95], [-0.145, 11.082, 19.95], [-1.471, 6.44, 19.95], [1.182, 5.777, 19.95], [-8.102, 13.072, 19.95], [-6.113, 15.061, 19.95], [-6.997, 11.967, 22.105], [-4.345, 11.304, 22.105], [-5.008, 13.956, 22.105], [-6.334, 9.314, 22.105], [-3.682, 8.651, 22.105], [-1.029, 7.988, 22.105], [1.624, 7.325, 22.105], [-1.692, 10.64, 22.105], [0.96, 9.977, 22.105], [-0.366, 5.335, 22.105], [-9.65, 12.63, 22.105], [-7.66, 14.619, 22.105]]}, "notes_on_the_results": {"warnings": ["The ceramic's top, from which the height is taken, is at its highest Pb, and 0.25 Å above the bare face's. Of the atoms in its outer 1 Å, 5 of 5 Pb have risen by 0.11 to 0.25 Å and 6 of 6 O have risen by 0.22 to 0.30 Å.", "The ceramic itself would cleave for less than the work of adhesion, at 0.38 J/m²."]}, "run_times": ["search of a film's placings with PET-MAD (88 atoms): 71 s on 16 vCPUs (AMD EPYC).", "r²SCAN+rVV10 relaxation of a slab, 5 runs (40 to 88 atoms): 32 to 437 s each on 16 vCPUs (AMD EPYC, Intel Xeon).", "r²SCAN+rVV10 levels of a slab (88 atoms): 84 s on 16 vCPUs (Intel Xeon)."]}